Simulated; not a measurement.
{"formula": "Fe5Ni5Cu2", "space_group": "C2/m", "property": "relaxed structure and formation energy", "method": {"name": "r²SCAN", "program": "dft", "known_error": "On magnetic metals in our tests, it missed measured formation enthalpies by 0.08 eV per atom and volumes by 2% on average. Its competing phases and elements may have used any of our builds. Put on one zero, their energies agreed within 0.13 meV per atom in nine of ten, but about one magnetic run in fifty ended in another state."}, "notes": ["A learned potential took the relaxation's first steps, and DFT finished it. No distortion of lower symmetry was looked for, except any that an order of spins or orbitals brings, so the crystal may be unstable against one.", "The hull is built from a list of measured and predicted phases of these elements, in the same method. Most of those were relaxed by a learned potential and then loosely by DFT, which in a few left the potential's cell as it was.", "In our tests the cohesive energies of 22 transition metals missed by 0.4 eV per atom on average, and a compound carries its elements' errors in proportion.", "The states at the Fermi level are averaged over about 0.1 eV.", "A label such as Fe1 counts that element's sites, in the structure's order.", "The formation energy is relative to ferromagnetic bcc Fe, ferromagnetic fcc Ni and fcc Cu.", "Our list of phases has no other structure of this formula, so none was compared.", "r²SCAN puts the magnetic metals Cr, Fe and Co too low in energy beside many of their compounds, so one that has been made can seem unstable, most of all where that element is among its competing phases. In our tests, the formation energies of CoSb, Co₂P, Zr₂Co, HfCo₂, FeGe, FeSi and Cr₃Si lay about 0.1 to 0.2 eV per atom above measured ones, but those of Pt's alloys with Cr or Fe (CrPt₃, FePt, FePt₃ and Fe₃Pt) lay about as far below.", "r²SCAN can give a metal moments that are too large, or that the real one lacks, and can choose the wrong order."], "structure": {"cell": {"a": 10.776, "b": 3.489, "c": 8.061, "beta": 116.88}, "sites": [["Fe", "2a", 0, 0, 0], ["Fe", "4i", 0.0819, 0, 0.7528], ["Fe", "4i", 0.2474, 0, 0.2452], ["Ni", "2d", 0, 0.5, 0.5], ["Ni", "4i", 0.332, 0, 0.9992], ["Ni", "4i", 0.4178, 0, 0.7518], ["Cu", "4i", 0.1666, 0, 0.5001]], "relaxed_in": "r²SCAN", "before_relaxation": {"source": "a calculated one from the Alexandria database", "space_group": "C2/m", "cell": {"a": 10.709, "b": 3.548, "c": 8.065, "beta": 116.35}, "sites": [["Fe", "2a", 0, 0, 0], ["Fe", "4i", 0.0828, 0, 0.7543], ["Fe", "4i", 0.2485, 0, 0.2449], ["Ni", "2d", 0, 0.5, 0.5], ["Ni", "4i", 0.3329, 0, 0.9991], ["Ni", "4i", 0.4179, 0, 0.7528], ["Cu", "4i", 0.1662, 0, 0.5004]]}}, "values": {"formation_energy_eV_per_atom": -0.019, "energy_above_hull_meV_per_atom": 69, "cohesive_energy_eV_per_atom": 4.55, "band_gap_eV": 0.0, "states_at_fermi_level_per_eV_per_atom": 0.64, "unenhanced_sommerfeld_coefficient_mJ_per_K2_per_mol_of_atoms": 1.52, "density_g_per_cm3": 8.6, "volume_Å3_per_atom": 11.26, "magnetic_order": "ferromagnetic", "kind_of_order_is_decided_in_this_method": true, "net_moment_μB_per_formula_unit": 17.96, "dimensions_of_bonding": 3, "is_polar": false, "nearest_neighbours_Å": {"Fe–Ni": 2.48, "Ni–Cu": 2.5}, "neighbours": {"Fe1": "8 Ni (4 at 2.50 and 4 at 2.51 Å) and 4 Fe (2 at 2.50 and 2 at 2.52 Å) [cuboctahedron]", "Fe2": "7 Ni (2 at 2.48, 2 at 2.49 and 3 at 2.52 Å), 3 Fe (1 at 2.52 and 2 at 2.53 Å) and 2 Cu at 2.53 and 2.58 Å [cuboctahedron]", "Fe3": "6 Ni at 2.48 to 2.56 Å, 3 Fe (1 at 2.50 and 2 at 2.53 Å) and 3 Cu (2 at 2.53 and 1 at 2.57 Å) [cuboctahedron]", "Ni1": "4 Cu at 2.50 Å, 6 Fe (4 at 2.52 and 2 at 2.56 Å) and 2 Ni at 2.56 Å [cuboctahedron]", "Ni2": "8 Fe at 2.48 to 2.53 Å and 4 Ni (2 at 2.49, 1 at 2.53 and 1 at 2.55 Å) [cuboctahedron]", "Ni3": "6 Fe (2 at 2.48 and 4 at 2.50 Å), 3 Cu (2 at 2.51 and 1 at 2.55 Å) and 3 Ni (1 at 2.53, 1 at 2.55 and 1 at 2.56 Å) [cuboctahedron]", "Cu": "5 Ni (2 at 2.50, 2 at 2.51 and 1 at 2.55 Å), 2 Cu at 2.51 Å and 5 Fe (3 at 2.53, 1 at 2.57 and 1 at 2.58 Å) [cuboctahedron]"}, "lowest_mixture_of_other_formulas": [{"formula": "FeNi", "space_group": "P4/mmm", "share_of_atoms": 0.833, "formation_energy_eV_per_atom": -0.105, "structure_is_from": "the Materials Project"}, {"formula": "Cu", "share_of_atoms": 0.167}], "energy_above_that_mixture_meV_per_atom": 69}, "run_times": {"relaxation_and_ground_state": ["The learned potential PET-OMat, first guess at the structure, which DFT may not use (12 atoms): 9 s on 4 vCPUs (AMD EPYC).", "r²SCAN single point (12 atoms, 81 k-points, spin-polarised): 21 s on 4 vCPUs (Intel Xeon).", "r²SCAN single point, 33 runs: from 5 s (12 atoms, 400 k-points, light settings) to 4.3 min (24 atoms, 405 k-points, spin-polarised) on 16 vCPUs, summing to 26 min.", "r²SCAN relaxation, 5 runs (spin-polarised): from 16 s (12 atoms, 288 k-points, 5 steps) to 69 s (24 atoms, 144 k-points, 12 steps) on 16 vCPUs, summing to 3.6 min.", "r²SCAN single point with band energies, 2 runs (12 atoms, 735 k-points, bands at 241 k-points, spin-polarised): 53 to 66 s each on 16 vCPUs (Intel Xeon).", "Together these used 8.5 vCPU-hours."]}}